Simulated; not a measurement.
{"formula": "Y5ScN6", "space_group": "C2/m", "property": "pair of antisites", "of": {"defect": "Sc and Y on each other's sites", "charge": 0}, "method": {"name": "r²SCAN supercell, relaxed in a fixed cell", "program": "dft", "known_error": "It wasn't checked against measurement; in our tests larger cells changed it by up to 0.52 eV, and may change it by more where the two atoms aren't neighbours or leave their sites."}, "notes": ["Two nearby atoms of unlike elements, from among Sc and Y, were exchanged in a supercell of 72 atoms that repeats every 10.3 Å, and all atoms were relaxed in the fixed cell.", "Only the neutral defect was calculated, though in a crystal with a gap a charged one may cost less.", "An element's sites are numbered in the order in which the structure lists them."], "structure": {"cell": {"a": 5.923, "b": 10.26, "c": 5.92, "beta": 109.47}, "sites": [["Y", "2a", 0, 0, 0], ["Y", "4g", 0, 0.335, 0], ["Y", "4h", 0, 0.1669, 0.5], ["Sc", "2d", 0, 0.5, 0.5], ["N", "4i", 0.2568, 0, 0.7452], ["N", "8j", 0.2443, 0.3375, 0.7455]], "relaxed_in": "r²SCAN", "starting_structure": "a calculated one from the Alexandria database"}, "values": {"energy_to_exchange_two_nearby_atoms_eV": -0.01}, "ground_state": {"method": "r²SCAN", "program": "dft", "energy_above_hull_meV_per_atom": 35, "magnetic_order": "none"}, "notes_on_the_results": {"notes": ["The cheapest pair is Sc–Y3 (3.42 Å), whose exchange takes −0.01 eV. Since that is below zero, the crystal is lower with some atoms exchanged than in this order.", "The mean distance to the atoms that were nearest to each site goes from 2.36 to 2.43 Å with Y on Sc's site (6 N) and from 2.42 to 2.36 Å with Sc on Y3's site (6 N).", "The crystal's gap in r²SCAN is 0.54 eV, and the swap leaves no level deep in it, and no free electrons or holes.", "A learned potential (PET-OMat) gave DFT its first guesses, and found no other low minimum by pushing the atoms around this pair, leaving aside any in which it goes back. Also relaxed: Sc–Y2 (3.41 Å), 0.03 eV higher; Sc–Y1 (3.42 Å), 0.03 eV higher.", "The remaining notes are on the crystal's structure and ground state.", "At its size, the gap in r²SCAN is typically 20 to 40% too narrow, by our tests, and can be under half the real one."]}, "run_times": {"this_property": ["The learned potential PET-OMat, relaxations of a supercell with an antisite pair (72 atoms, 3 defect positions): 32 s on 16 vCPUs (AMD EPYC).", "r²SCAN relaxation in a fixed cell, 4 runs (72 atoms, 12 k-points): from 29 s to 35 s (both of those: 4 steps) on 16 vCPUs (AMD EPYC), summing to 2.2 min.", "r²SCAN single point, 9 runs (72 atoms): from 44 s (12 k-points, spin-polarised) to 1.8 min (48 k-points) on 16 vCPUs (AMD EPYC), summing to 9.0 min.", "r²SCAN single point, 2 runs (12 atoms): 10 s (72 k-points) and 28 s (288 k-points) on 4 vCPUs (Intel Xeon Platinum 8488C).", "Together these used 3.2 vCPU-hours.", "Its runs, timed or not, include those on the perfect crystal."]}}